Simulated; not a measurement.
{"property": "capture of carriers at a defect's level", "host": "4H-SiC", "formula": "SiC", "space_group": "P6_3mc", "defect": "Co on a site of Si", "symbol": "Co_Si", "level": "(-1/-2)", "lies_on": "the hexagonal site of Si", "series": ["Capture at the levels of Co_Si in 4H-SiC", "Capture at the (-1/-2) level of Co_Si in 4H-SiC, alone and with a neighbouring defect", "Capture at the (-1/-2) level of defects on a site of Si in 4H-SiC", "Capture at the (-1/-2) level of Co on a group-IV site, in several hosts"], "method": "Every value is calculated by DFT, and not measured, in our plane-wave PAW DFT code. Each is under its method's name: the screened hybrid HSE06; DD-r²SCAN, which is r²SCAN with a share of 1/ε∞ = 0.151 of unscreened exact exchange; the middle-range hybrid HISS; or plain r²SCAN, whose gap is too narrow. The cell has 160 sites, on r²SCAN's lattice, with a shifted 2×2×2 k-mesh and smooth cutoffs centred on 390 eV (HSE06 and HISS) and 510 eV (DD-r²SCAN and r²SCAN). Each charge's start came from a search of many sites, shapes and spins in r²SCAN and HSE06. HSE06 relaxed those starts. To find two states that a downhill path joins, one charge's structure is then given the other charge and relaxed. Each method relaxed both states at those spins, and followed each along the line through the minima, with closed shells kept unpolarised. Lower electronic states were searched for at both minima's structures, and not at the other points. The points take a looser SCF tolerance than the default, which moved a test's energy by under 0.2 meV. Where the carrier leaves its orbital on the defect, the difference of the two curves is extended as a straight line. Levels have Kumagai and Oba's correction (Phys. Rev. B 89, 195205), and count from that method's own band edges. The ions beyond the cell are added, as a second vibration that a point charge displaces, to the relaxation energies, Huang–Rhys factors, light, barriers and cross-sections. Cross-sections follow Alkauskas, Yan and Van de Walle (Phys. Rev. B 90, 075202), on each method's anharmonic curves. All take HSE06's electron–phonon coupling with the bands within 26 meV of the edge, uncorrected for the cell's charge, and a point charge's Sommerfeld factor at HSE06's harmonic mean mass. That analysis is by our own code. There is no spin–orbit coupling, dispersion term, vibrational entropy or narrowing of the gap by vibrations.", "lab_check": {"result": "This kind missed most of the marks that were set before it was compared with measurements. Only its levels passed. The figures are HSE06's, mostly for Si, Ge and GaN, and no gate oxide or silicon nitride was checked.", "levels": "Passed in HSE06 and DD-r²SCAN, and missed in the other two. 55 of 57 were found, and missed by 0.13 eV on average (10% of the gap), and by up to 0.67. DD-r²SCAN's missed by 0.13, HISS's by 0.18 and r²SCAN's by 0.28. Differences within a host missed by 0.14 eV, which is 90% of their mean size, though those over 0.2 eV had the right sign in 93% of pairs. The only three in oxides (Ga₂O₃ and ZnO) were all about 0.4 eV too shallow (34 to 71% of their depth). HSE06's gaps of GaN and AlN are 8% too narrow, and the other hybrids' 5 to 16% too wide. Oxides' gaps may be further off.", "relaxation_energies": "Missed. 20 were too large by 0.17 eV on average (53% of the measured mean), as an offset and not a factor, and the other hybrids' were larger still. In GaN about 0.07 eV of that comes from how the measured ones are defined. Changes within a host were good to 28%, and those over 0.1 eV had the right sign in 96% of pairs. Ten phonon energies were 37% too low, largely as they leave out the ions beyond the cell.", "light": "Missed. All 16 energies were too low, by 0.45 eV on average (17%; DD-r²SCAN's missed by 12% and HISS's by 11%) and by up to 1.3 in ZnO, though changes over 0.2 eV within a host all had the right sign. Ten widths in GaN were within 11% on average, but their order was unreliable.", "cross_sections": "Missed badly. 30 of 44 got a value. The 16 that release under three times their relaxation energy were off by a median factor of 10, and by up to 10⁵. The other 14 were off by a median factor of about 6,000, and by up to 10¹⁰ or more, nearly all too low, as were all 7 at attractive centres.", "barriers": "Missed. The cross-sections' own had a value for only 11, which missed by 0.02 eV on average, or as much as their size. Of the 16 classical barriers on the curves, 8 were under 0.1 eV, and the rest were 0.12 to 2.3 eV. So a high barrier or a small cross-section here doesn't show that the real capture is slow."}, "known_error": "A random sample, of 69 levels of 25 defects, was repeated in HSE06 in a cell about twice as large, at one k-point. In gaps over 2 eV the levels moved by 0.3% of the gap on average, the relaxation energies by 1.5% of their mean and the barriers by 5% of theirs. In narrower gaps those were 1.3%, 7% and 27%, the last mostly in a few cases. Cross-sections typically moved under twofold, but at worst by over 10⁵ (in Ge). By the later, fuller set of those repeats, about one in nine distances between the minima, and one in seven Huang–Rhys factors, moved by 10% or more. Searching 26 crossings in all coordinates changed their barriers by about 20% of their mean, and lowered 5 by over 0.1 eV. In a small cell, VASP's HSE06 repeated 172 sums of the two relaxation energies to 0.3% of their mean in the wider gaps, and to 0.5% in the narrower. In one more it ended in another electronic state, and was 55% higher. A barrier that rests on an extended curve is rough. Searching 47 defects again, with three times the random moves, found a state that was over 0.1 eV lower at 5 of their 154 stable charges (3%), all in oxides.", "definitions": "Q is the mass-weighted distance along the straight line from the higher charge's minimum (x = 0) to the lower's (x = 1). A charge's relaxation energy is its energy at the other's structure above its own minimum. Its phonon energy is from the cell's curvature along Q about that minimum, and its Huang–Rhys factor counts the phonons in its relaxation. A barrier on the curves is the least classical energy at which the two states meet, with the carrier at its band's edge. Tunnelling or a crossing off the line can make a real activation energy far lower, and a repulsive centre's field adds to it. Marcus's is (released − λ)²/4λ, for the mean relaxation energy λ, where the two are within twofold. A capture is inverted if it releases more than the final charge's relaxation energy. Light's energies are vertical ones, between the level and that band's edge. They're given where they lie in the gap and both charges keep the carrier on the defect, and don't show that it glows. A width is at half height, for a Gaussian. It takes one vibration along the line for all those in the cell, and so is narrower than they would give wherever soft and stiff ones both take part. A cross-section is for direct capture by many phonons alone, into one final structure, and is the coefficient over √(3kT/m), with the density-of-states mass. It leaves out capture through excited or hydrogen-like states, other vibrations, Auger capture and light, so a real one can be far larger. The carrier is taken to be in its band, though many oxides trap holes by themselves. A host's atom between the sites, with an empty site beside it, has sometimes just swung aside by about 1 Å, with its bonds whole. A small v is a vacancy.", "notes_with_values_in_HSE06_unless_they_name_another_method": ["Some of these results are doubtful; see the notes after them."], "band_gap_eV": {"HSE06": 3.14, "DD-r²SCAN": 3.5, "HISS": 3.68, "r²SCAN": 2.61}, "level_above_valence_band_eV": {"HSE06": 1.86, "DD-r²SCAN": 2.03, "HISS": 1.95, "r²SCAN": 1.65}, "distance_between_the_minima_u½Å": {"HSE06": 0.48, "DD-r²SCAN": 0.49, "HISS": 0.51, "r²SCAN": 0.44}, "longest_move_of_an_atom_Å": {"HSE06": 0.04, "DD-r²SCAN": 0.04, "HISS": 0.05, "r²SCAN": 0.03}, "part_of_each_relaxation_energy_from_ions_beyond_the_cell_eV": 0.09, "states": [{"charge": -1, "net_spin_μB": 4, "structure_in_HSE06": "One Co lies on a 4-fold site of Si, with 4 C at 1.98 to 1.99 Å.", "relaxation_energy_eV": {"HSE06": 0.26, "DD-r²SCAN": 0.26, "HISS": 0.3, "r²SCAN": 0.22}, "phonon_energy_meV": {"HSE06": 79, "DD-r²SCAN": 77, "HISS": 82, "r²SCAN": 74}, "Huang_Rhys_factor": {"HSE06": 2.9, "DD-r²SCAN": 3.0, "HISS": 3.3, "r²SCAN": 2.5}}, {"charge": -2, "net_spin_μB": 3, "structure_in_HSE06": "One Co lies on a 4-fold site of Si, with 4 C at 2.02 to 2.03 Å.", "relaxation_energy_eV": {"HSE06": 0.26, "DD-r²SCAN": 0.26, "HISS": 0.3, "r²SCAN": 0.22}, "phonon_energy_meV": {"HSE06": 79, "DD-r²SCAN": 78, "HISS": 82, "r²SCAN": 75}, "Huang_Rhys_factor": {"HSE06": 2.9, "DD-r²SCAN": 3.0, "HISS": 3.3, "r²SCAN": 2.5}}], "electron_capture": {"reaction": "Co_Si(-1) + e⁻ → Co_Si(-2)", "centre": "repulsive", "energy_released_eV": {"HSE06": 1.28, "DD-r²SCAN": 1.48, "HISS": 1.73, "r²SCAN": 0.96}, "Marcus's_barrier_eV": {"HSE06": 1.0, "DD-r²SCAN": 1.4, "HISS": 1.7, "r²SCAN": 0.62}, "emitted_light_eV": {"HSE06": 1.02, "DD-r²SCAN": 1.21, "HISS": 1.43, "r²SCAN": 0.74}, "its_width_at_0_K_eV": {"HSE06": 0.36, "DD-r²SCAN": 0.36, "HISS": 0.39, "r²SCAN": 0.33}, "absorbed_light_that_frees_the_carrier_eV": {"HSE06": 1.55, "DD-r²SCAN": 1.74, "HISS": 2.03, "r²SCAN": 1.18}, "doubts_on_the_cross_section": "In HSE06 the capture releases over three times its relaxation energy, where one vibration gives far too little, and other routes usually take over.", "direct_multiphonon_cross_section_at_300_K_cm²": {"HSE06": 4.1e-22, "DD-r²SCAN": 1.9e-23, "HISS": 1.6e-24, "r²SCAN": 1.1e-20}, "its_range_among_the_hybrids_in_decades": 2.4, "in_HSE06": {"coupling_eV_per_u½Å": 0.05, "coupling_taken_at": "Co_Si(-1)", "Sommerfeld_factor_at_300_K": 0.014, "coefficient_at_300_K_cm³_per_s": 8.2e-15, "cross_section_cm²": {"150 K": 9.1e-23, "450 K": 1.3e-21}, "its_activation_energy_near_300_K_eV": 0.06}}, "hole_capture": {"reaction": "Co_Si(-2) + h⁺ → Co_Si(-1)", "centre": "attractive", "energy_released_eV": {"HSE06": 1.86, "DD-r²SCAN": 2.03, "HISS": 1.95, "r²SCAN": 1.65}, "barrier_rests_on_an_extended_curve_in": "HSE06, DD-r²SCAN and HISS", "barrier_on_the_curves_eV": {"DD-r²SCAN": "over 2.5"}, "Marcus's_barrier_eV": {"HSE06": 2.43, "DD-r²SCAN": "over 2.5", "HISS": 2.3, "r²SCAN": 2.34}, "emitted_light_eV": {"HSE06": 1.59, "DD-r²SCAN": 1.76, "HISS": 1.66, "r²SCAN": 1.43}, "its_width_at_0_K_eV": {"HSE06": 0.37, "DD-r²SCAN": 0.37, "HISS": 0.39, "r²SCAN": 0.34}, "absorbed_light_that_frees_the_carrier_eV": {"HSE06": 2.12, "DD-r²SCAN": 2.29, "HISS": 2.25, "r²SCAN": 1.87}, "doubts_on_the_cross_section": "In HSE06 the capture releases over three times its relaxation energy, where one vibration gives far too little, and other routes usually take over. The coupling along the line is very weak, as it is where symmetry forbids it, so other vibrations, or a band just past the edge, may carry the capture. The coupling is that of one of several orbitals of nearly the same energy, so the carrier's own may differ. An attractive centre often captures much faster through its hydrogen-like states.", "direct_multiphonon_cross_section_at_300_K_cm²": {"HSE06": 1.1e-24, "DD-r²SCAN": "under 1e-24", "HISS": 1.4e-24, "r²SCAN": 4.8e-24}, "in_HSE06": {"coupling_eV_per_u½Å": 0.003, "coupling_taken_at": "Co_Si(-1)", "Sommerfeld_factor_at_300_K": 27.0, "coefficient_at_300_K_cm³_per_s": 9.9e-18, "cross_section_cm²": {"150 K": 1.4e-24, "450 K": 1.8e-24}, "its_activation_energy_near_300_K_eV": 0.01}}, "agreement_between_methods": {"the_level_lies": {"in the gap's upper half": "HSE06, DD-r²SCAN, HISS and r²SCAN"}, "the_lower_barrier_on_the_curves_is": {"the electron's": "HSE06, DD-r²SCAN, HISS and r²SCAN"}, "the_electron's_capture_is": {"inverted": "HSE06, DD-r²SCAN, HISS and r²SCAN"}, "the_hole's_capture_is": {"inverted": "HSE06, DD-r²SCAN, HISS and r²SCAN"}, "range_of_λ_among_the_hybrids_as_percent_of_its_mean": 14}, "atoms_in_HSE06": {"orbital_that_takes_the_carrier": "By Löwdin's projections at x = 0.5 and one k-point, which can make like atoms differ, it has 91% on Co1 (mostly d), and 0% on the half of the atoms that is furthest from the defect.", "bonds_and_near_distances_that_change_most_Å_from_-1_to_-2": ["C4–Co1 1.994 → 2.031", "C1–Co1 1.984 → 2.019", "C3–Co1 1.987 → 2.022", "C2–Co1 1.986 → 2.019", "Si2–C1 1.856 → 1.825", "Si1–C2 1.851 → 1.821"], "columns": "atom | place at x = 0, in Å from the defect's middle | move to x = 1, in Å | moments at x = 0 and 1, in μB | Bader charges likewise", "nearest_atoms": ["C1 | 1.62 -0.93 -0.65 | 0.02 -0.01 -0.02 | 0.14 0.05 | -2.59 -2.70", "C3 | -1.63 -0.92 -0.67 | -0.02 -0.03 -0.01 | 0.14 0.05 | -2.59 -2.70", "C4 | 0.01 0.00 1.99 | -0.01 0.01 0.04 | 0.14 0.04 | -2.59 -2.71", "Si2 | 1.54 -0.89 -2.50 | 0.01 0.00 0.01 | 0.03 0.02 | 2.86 2.87"]}, "curves_in_HSE06": {"columns": "x | Q in u½Å | the cell's energy in eV above its own minimum, of Co_Si(-1) | of Co_Si(-2). Brackets mark a point that the curve leaves out, as one charge's electrons are changing their state there or before it, and a dash one that wasn't obtained.", "points": ["-3.92 | -1.90 | 2.596 | 3.920", "-2.87 | -1.39 | 1.397 | 2.463", "-0.90 | -0.44 | 0.139 | 0.611", "0.00 | 0.00 | 0.000 | 0.172", "0.25 | 0.12 | 0.011 | 0.097", "0.50 | 0.24 | 0.043 | 0.043", "0.75 | 0.36 | 0.098 | 0.011", "1.00 | 0.48 | 0.174 | 0.000", "1.90 | 0.92 | (0.607) | 0.142", "2.84 | 1.38 | – | 0.604", "3.80 | 1.84 | – | 1.404", "4.79 | 2.32 | – | 2.604"]}, "host_crystal": {"primitive_cell_Å": ["3.0779 0.0000 0.0000", "-1.5390 2.6655 0.0000", "0.0000 0.0000 10.0772"], "supercell_matrix": [[0, 4, 0], [2, -1, -1], [-5, -2, 0]], "nearest_image_Å": 12.3, "means_over_directions_in_r²SCAN": {"optical_permittivity": 6.64, "static_permittivity": 10.0, "mean_longitudinal_optical_phonon_meV": 121}, "masses_of_one_band_and_valley_in_HSE06": {"electron": {"density_of_states": 0.35, "harmonic_mean": 0.34}, "hole": {"density_of_states": 1.6, "harmonic_mean": 0.68}}}, "notes_on_the_results": {"notes_with_values_in_HSE06_unless_they_name_another_method": ["In the search for starts Co_Si(-1) had another spin within 0.1 eV, so its spin is undecided."]}, "run_times": ["HSE06 relaxation and search for lower electronic states in our DFT code, 3 runs (160 atoms): 24 to 66 s each on one H100.", "HSE06 in our DFT code: both charges' relaxations, the points of both curves, and the searches for lower electronic states (160 atoms): 302 s on one H100.", "HSE06 relaxation of the perfect supercell, and band edges in the primitive cell, in our DFT code (160 atoms): 12 s on one H200.", "HSE06 electron–phonon couplings with the band edges in our DFT code (160 atoms): 115 s on one H100.", "DD-r²SCAN in our DFT code: both charges' relaxations, the points of both curves, and the searches for lower electronic states (160 atoms): 447 s on one H100.", "DD-r²SCAN relaxation of the perfect supercell, and band edges in the primitive cell, in our DFT code (160 atoms): 15 s on one H200.", "HISS in our DFT code: both charges' relaxations, the points of both curves, and the searches for lower electronic states (160 atoms): 366 s on one H100.", "HISS relaxation of the perfect supercell, and band edges in the primitive cell, in our DFT code (160 atoms): 33 s on one H200.", "r²SCAN in our DFT code: both charges' relaxations, the points of both curves, and the searches for lower electronic states (160 atoms): 4,711 s on 32 vCPUs (Intel Xeon).", "r²SCAN relaxation of the perfect supercell, and band edges in the primitive cell, in our DFT code (160 atoms): 17 s on 32 vCPUs (AMD EPYC)."]}